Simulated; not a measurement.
{"formula": "Na4CuAuP2", "space_group": "C2/m", "property": "relaxed structure and formation energy", "method": {"name": "r²SCAN", "program": "dft", "known_error": "On compounds other than oxides and halides in our tests, it missed measured formation enthalpies by 0.06 eV per atom and volumes by 1.6% on average. Its competing phases and elements may have used any of our builds. Put on one zero, their energies agreed within 0.13 meV per atom in nine of ten, but about one magnetic run in fifty ended in another state."}, "notes": ["A learned potential took the relaxation's first steps, and DFT finished it. No distortion of lower symmetry was looked for, except any that an order of spins or orbitals brings, so the crystal may be unstable against one.", "The values with spin–orbit coupling rest on a further run, with no atom moved. All the others leave it out.", "The hull is built from a list of measured and predicted phases of these elements, in the same method. Most of those were relaxed by a learned potential and then loosely by DFT, which in a few left the potential's cell as it was.", "In our tests the cohesive energies of 22 transition metals missed by 0.4 eV per atom on average, and a compound carries its elements' errors in proportion.", "The formation energy is relative to bcc Na, fcc Cu, fcc Au and black P (measured enthalpies usually start from red P or else from white P, which lies higher).", "Our list of phases has no other structure of this formula, so none was compared."], "caution": "Some of these results are doubtful; see the notes after them.", "structure": {"cell": {"a": 6.937, "b": 8.636, "c": 5.398, "beta": 91.29}, "sites": [["Na", "8j", 0.1442, 0.3247, 0.2511], ["Cu", "2a", 0, 0, 0], ["Au", "2c", 0, 0, 0.5], ["P", "4i", 0.271, 0, 0.2311]], "relaxed_in": "r²SCAN", "before_relaxation": {"source": "a calculated one from the Open Quantum Materials Database", "space_group": "C2/m", "cell": {"a": 6.878, "b": 8.667, "c": 5.503, "beta": 91}, "sites": [["Na", "8j", 0.1452, 0.323, 0.2493], ["Cu", "2a", 0, 0, 0], ["Au", "2c", 0, 0, 0.5], ["P", "4i", 0.2733, 0, 0.2302]]}}, "values": {"formation_energy_eV_per_atom": -0.531, "energy_above_hull_meV_per_atom": 0, "cohesive_energy_eV_per_atom": 2.83, "band_gap_eV": 0.7, "gap_is_direct": false, "least_direct_gap_eV": 0.8, "density_g_per_cm3": 4.26, "volume_Å3_per_atom": 20.21, "magnetic_order": "none", "formation_energy_with_spin_orbit_eV_per_atom": -0.533, "band_gap_with_spin_orbit_eV": 0.6, "least_direct_gap_with_spin_orbit_eV": 0.75, "dimensions_of_bonding": 3, "is_polar": false, "nearest_neighbours_Å": {"Cu–P": 2.23, "Au–P": 2.4, "Na–P": 2.94}, "neighbours": {"Na": "4 P at 2.94 to 3.22 Å, 1 Na at 3.03 Å, 1 Au at 3.17 Å and 2 Cu at 3.22 and 3.26 Å", "Cu": "2 P at 2.23 Å (180° apart) and 2 Au at 2.70 Å", "Au": "2 P at 2.40 Å (180° apart) and 2 Cu at 2.70 Å", "P": "1 Cu at 2.23 Å, 1 Au at 2.40 Å (Cu–P–Au 71°) and 8 Na at 2.94 to 3.22 Å"}, "lowest_mixture_of_other_formulas": [{"formula": "Na2AuP", "space_group": "Cmcm", "share_of_atoms": 0.5, "formation_energy_eV_per_atom": -0.573, "structure_is_by_analogy": true}, {"formula": "Na2CuP", "space_group": "Cmcm", "share_of_atoms": 0.5, "formation_energy_eV_per_atom": -0.468, "structure_is_from": "the Materials Project"}], "energy_above_that_mixture_meV_per_atom": -10}, "notes_on_the_results": {"notes": ["With a gap as narrow as this crystal's, r²SCAN can put the wrong valley lowest, as it does in Ge.", "Through its 4 P, Na shares a face with 1 Na, edges with 6 Na, and corners with 13 Na (Na–P–Na 77 to 158°). That count leaves out Cu and Au.", "The relaxed crystal is itself among the listed phases, one from OQMD.", "No moments survive from a start with parallel spins.", "The band gap is indirect, from a point near k = (0.55, 0, 0) to Γ. The least direct gap lies at the zone-boundary point k = (0, 1, 0). Here k is in the reciprocal axes of the conventional cell.", "At its size, the gap in r²SCAN is typically 20 to 40% too narrow, by our tests, and can be under half the real one."]}, "run_times": {"relaxation_and_ground_state": ["The learned potential PET-MAD, first guess at the structure, which DFT may not use (8 atoms): 26 s on 4 vCPUs (AMD EPYC).", "r²SCAN single point, 4 runs (8 atoms): from 13 s (240 k-points) to 20 s (64 k-points, spin-polarised) on 4 vCPUs (Intel Xeon), summing to 65 s.", "r²SCAN relaxation (8 atoms, 144 k-points, 5 steps): 11 s on 16 vCPUs (Intel Xeon).", "r²SCAN single point with band energies (8 atoms, 144 k-points, bands at 222 k-points): 6 s on 16 vCPUs (AMD EPYC).", "r²SCAN single point with band energies (8 atoms, 144 k-points, bands at 20 k-points): 13 s on 4 vCPUs (Intel Xeon).", "r²SCAN+SOC single point with band energies (8 atoms, 80 k-points, bands at 10 k-points): 10 s on 16 vCPUs (Intel Xeon).", "Together these used 14 vCPU-minutes."]}}